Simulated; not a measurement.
{"formula": "PbS3", "space_group": "P2_1/m", "property": "large polarons", "method": {"name": "r²SCAN+rVV10, by Fröhlich's model and Feynman's solution of it, from the band masses, the Born charges and the vibrations at Γ, with the response to a field in r²SCAN", "program": "dft", "known_error": "In our tests on six simple semiconductors and halides, the electrons' coupling lay within 20% of the value that follows from measurements in five (listed by Devreese, arXiv:cond-mat/0004497) and was half of it in CuCl (whose measured phonon we took from memory), and holes, edges of d or f bands and compounds of Pb, Bi or Po weren't tested."}, "notes": ["Spin–orbit coupling is left out. Where an edge is made of the levels of Pb, other than s levels, it can change that carrier's mass severalfold, and the other values change with the mass.", "Masses are in electron masses, at the polar phonons' energy from each band edge, and α is the Fröhlich coupling. The model leaves out short-range forces, which can trap a carrier whatever its α.", "Here k is in the reciprocal vectors of the cell that is given.", "The remaining notes are on the crystal's structure and ground state.", "Without spin–orbit coupling, the gap in r²SCAN+rVV10 of a compound of Pb, Bi or Po can be far wider than the real one, as it is in PbTe and Bi₂Te₃."], "caution": "Some of these results are doubtful; see the notes after them.", "structure": {"cell": {"a": 5.619, "b": 4.015, "c": 9.341, "beta": 105.21}, "sites": [["Pb", "2e", 0.1986, 0.25, 0.3607], ["S", "2e", 0.3483, 0.25, 0.861], ["S", "2e", 0.6947, 0.25, 0.9429], ["S", "2e", 0.7241, 0.25, 0.4414]], "relaxed_in": "r²SCAN+rVV10", "starting_structure": "a calculated one from the Alexandria database"}, "values": {"electron_frohlich_coupling": 0.575, "electron_polaron_binding_meV": 13, "electron_polaron_mass_m_e": 0.24, "hole_frohlich_coupling": 0.704, "hole_polaron_binding_meV": 16, "hole_polaron_mass_m_e": 0.31, "mean_longitudinal_polar_phonon_meV": 23}, "ground_state": {"method": "r²SCAN+rVV10", "program": "dft", "energy_above_hull_meV_per_atom": 84, "magnetic_order": "none"}, "notes_on_the_results": {"notes": ["ε∞ is 11.74 and ε₀ is 24.7, and 1/ε∞ − 1/ε₀, as a mean over directions, is 0.0438. The longitudinal polar modes that screen most lie between 15 and 33 meV.", "Electrons, at a point near k = (0.2, 0, 0.05): the conductivity mass is 0.21, and α uses ⟨√m⟩² = 0.24. Summed over the polar modes, α is 0.58, and with a mean phonon of 23 meV the length √(ħ/2mω) is 26.4 Å. The polaron is bound by 13.4 meV, and its mass is 0.24. By direction and band, the masses run from about 0.13 to 0.62 or more, so one mass stands for them only roughly.", "Holes, at Γ: the conductivity mass is 0.27, and α uses ⟨√m⟩² = 0.34. Summed over the polar modes, α is 0.70, and with a mean phonon of 23 meV the length √(ħ/2mω) is 22.0 Å. The polaron is bound by 16.5 meV, and its mass is 0.31. With the band's anisotropy, the coupling is taken to add to the polaron's mass as α = 0.84 would in a round band. By direction and band, the masses run from about 0.12 to 1.3 or more, so one mass stands for them only roughly.", "With so narrow a calculated gap, ε∞ and a light band's mass can be far off, and the polarons' values with them."]}, "run_times": {"this_property": ["r²SCAN+rVV10 finite-difference Γ-point phonons with their ground state (8 atoms, 180 k-points): 58 s on 16 vCPUs (AMD EPYC).", "r²SCAN DFPT permittivity and Born charges with their ground state (8 atoms, 180 k-points, further k-points of its own for the field's response): 80 s on 16 vCPUs (AMD EPYC).", "r²SCAN+rVV10 single point with band energies, 2 runs (8 atoms, 120 k-points): 10 s (bands at 105 k-points) and 11 s (bands at 196 k-points) on 16 vCPUs (AMD EPYC).", "r²SCAN+rVV10 single point with band energies (8 atoms, 120 k-points, bands at 6 k-points): 7 s on 4 vCPUs (AMD EPYC).", "Together these used 43 vCPU-minutes."]}}